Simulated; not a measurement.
{"formula": "Pd9Au2Zn", "space_group": "P4/mmm", "property": "optical response and colour of a metal", "method": {"name": "r²SCAN", "program": "dft", "known_error": "In our tests on 21 metals, its reflectance near 633 nm missed the measured one by 4 percentage points in the median, but by 19 to 28 in copper, TiN and AuAl₂, and in an earlier test by 38 in VN."}, "notes": ["The spectrum is that of independent particles, without local fields or spin–orbit coupling. The free electrons' damping isn't calculated, but taken as 0.1 eV. The transitions between bands are smeared by 0.1 eV, and their lifetimes, which would smooth peaks and dips, are left out.", "A reflectance is a flat surface's at normal incidence, and the colour is that of its mirror reflection in daylight. They and ε are means over polarisations. The film is free-standing and has that mean ε, and the sunlight is AM1.5G. The sphere is far smaller than the wavelength, and a value for a range is a mean over photon energy.", "The lowest plasmon is taken as the first energy at which ε₁ rises through zero with an ε₂ under 2, or under 5 if that zero is sharp."], "structure": {"cell": {"a": 3.937, "c": 11.761}, "sites": [["Pd", "1a", 0, 0, 0], ["Pd", "2e", 0, 0.5, 0.5], ["Pd", "2g", 0, 0, 0.3288], ["Pd", "4i", 0, 0.5, 0.1584], ["Au", "2h", 0.5, 0.5, 0.3297], ["Zn", "1c", 0.5, 0.5, 0]], "relaxed_in": "r²SCAN", "starting_structure": "a calculated one from the Alexandria database"}, "values": {"unscreened_plasma_energy_of_free_electrons_eV": 5.67, "least_unscreened_plasma_energy_over_polarisations_eV": 5.29, "polarisation_of_plasmon_and_onset": "none, as they are those of the mean ε", "lowest_plasmon_eV": null, "interband_onset_eV": null, "reflectance_percent": {"450 nm": 60, "550 nm": 64, "633 nm": 67, "650 nm": 68}, "permittivity_at_633_nm": {"ε1": -12, "ε2": 17}, "interband_ε2": {"0.5 eV": 72, "0.75 eV": 47, "1 eV": 33, "1.25 eV": 29, "1.5 eV": 23, "2 eV": 17, "3 eV": 9.4, "5 eV": 4.9}, "plasmonic_quality_−ε1/ε2_at_633_nm": 0.68, "colour_CIELAB": {"L*": 84, "a*": 1, "b*": 4, "C*": 4}, "sunlight_absorbed_by_an_opaque_piece_percent": 29, "daylight_through_a_10_nm_film_percent": 26, "width_of_hyperbolic_range_eV": 0.0, "absorption_of_a_small_sphere_in_water_um2_per_um3": {"400 to 700 nm": 19, "700 to 1350 nm": 3.9}, "mean_interband_ε2_from_800_to_2500_nm": 38}, "ground_state": {"method": "r²SCAN", "program": "dft", "energy_above_hull_meV_per_atom": 7, "magnetic_order": "none"}, "notes_on_the_results": {"notes": ["The free electrons' plasma energy is 5.67 eV (5.8 across c and 5.3 along c). The mean ε₁ first rises through zero at 7.29 eV, but with an ε₂ of 2.7 that is too damped to count as a plasmon. With such a loss a zero counts only if its width is under a fifth of its energy, and this one's width is 6.76 eV. The mean ε has no plasmon up to 24 eV.", "The mean ε₂ of the transitions between bands is already over 1 at 0.3 eV, the lowest energy that is looked at, so no onset is given.", "The absorption of a small sphere of it in water has no strong, clear peak between 0.5 and 5 eV, but rises to 100 μm² per μm³ by 5 eV. The sphere's plasmon needs ε₁ near −3.5 and a small ε₂."]}, "run_times": {"this_property": ["r²SCAN single point with independent-particle optics (12 atoms, 324 k-points, 162-point k-mesh for the optics, 209 bands, k·p interpolation between the k-points): 2.2 min on 4 vCPUs (AMD EPYC)."]}}